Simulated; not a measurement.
{"formula": "CeOs2", "space_group": "P6_3/mmc", "property": "orbital make-up of the electronic states", "method": {"name": "r²SCAN, with Löwdin's projections of the states", "program": "our DFT code", "known_error": "In our tests on 61 crystals, our DFT code and VASP agreed within 0.05 eV on a centre and 1 point on a share nine times in ten, but another choice of orbitals often changes a share by 10 to 60% of itself, and typically moves a centre by 0.1 eV, or by 0.3 for an early metal's d and 0.7 for a metal's p."}, "notes": ["Our DFT code projects the states on free atoms' orbitals, made orthogonal by Löwdin's method, and our own script averages over energy, so counts and shares are approximate.", "A shell's centre is the mean energy of the middle 80% of its filled states, over all its element's atoms, and its marks are the means around their 10% and 90% points. Its count includes its share of the bonds, so a formally empty shell has one too.", "Energies are from the Fermi level, and states are counted down to −12 eV, or −17 for Ce 5d. A shell may have gaps between its marks, so its centre is a mean and needn't be a level. Weight in a distant band can pull a mark far out, and the centre too.", "Densities of states are of both spins, and are converged to about 5%, except beside narrow peaks and in dips. Those at the Fermi level are averaged over about 0.1 eV, so beside a steep edge they take in its tail.", "The rest of the states lies in shells that aren't named, such as most elements' outer s, or in no orbital, as between the atoms. Most metals' empty p shells aren't projected on, so their neighbours' counts and shares take in part of that weight.", "The d shell of Ce is wide enough to take in part of the neighbours' states, so its weight in the filled states and at the Fermi level can be too high.", "These states are calculated without spin–orbit coupling, which would split Ce 4f and Os 5d.", "The remaining notes are on the crystal's structure and ground state.", "r²SCAN leaves the 4f electron of trivalent Ce at the Fermi level, which can make an insulator a metal. A partly filled 4f shell has several states in r²SCAN, and a calculation can end in one that is up to 0.1 eV per atom above the lowest."], "structure": {"cell": {"a": 5.301, "c": 8.985}, "sites": [["Ce", "4f", "1/3", "2/3", 0.0704], ["Os", "2a", 0, 0, 0], ["Os", "6h", 0.8297, 0.6594, 0.25]], "relaxed_in": "r²SCAN", "starting_structure": "a calculated one from the Materials Project"}, "values": {"filled_shells": {"Ce 5d": {"electrons_per_atom": 2.5, "centre_eV": -2.92, "lower_mark_eV": -5.5, "upper_mark_eV": -0.7}, "Ce 4f": {"electrons_per_atom": 1.1, "centre_eV": -1.02, "lower_mark_eV": -3.2, "upper_mark_eV": -0.1}, "Os 5d": {"electrons_per_atom": 6.8, "centre_eV": -2.92, "lower_mark_eV": -5.1, "upper_mark_eV": -0.7}}, "states_at_the_fermi_level_per_eV_per_atom": 1.04, "mean_states_per_eV_per_atom_in_ranges_from_the_fermi_level": {"−1.5 to 0 eV": 1.07, "−0.3 to 0 eV": 0.89, "0 to 0.3 eV": 1.34, "0 to 1.5 eV": 3.4}, "shares_at_the_fermi_level_percent": {"Os 5d": 44, "Ce 4f": 35, "Ce 5d": 13, "the rest": 8}, "states_at_the_fermi_level_per_eV_per_atom_of_its_element": {"Ce 5d": 0.4, "Ce 4f": 1.09, "Os 5d": 0.69}}, "ground_state": {"method": "r²SCAN", "program": "our DFT code", "energy_above_hull_meV_per_atom": 0, "magnetic_order": "none"}, "notes_on_the_results": {"notes": ["Within 1.5 eV of the Fermi level the density of states, per eV and atom and averaged over about 0.1 eV, is highest (6.84) at +0.80 eV. It stays above half of that from +0.38 to +1.08 eV. Within 1.5 eV of the Fermi level it is lowest (0.59) at +1.40 eV."]}, "run_times": {"this_property": ["Our DFT code, r²SCAN single point with density of states (12 atoms, 256 k-points, 1,568-point k-mesh for the density of states): 23 s on 16 vCPUs (AMD EPYC)."]}}